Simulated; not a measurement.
{"material": "amorphous SiO₂/largely crystalline HfO₂ with an oxide layer of 75% Nb and 25% Sc", "family": "dipole layers between amorphous silica and largely crystalline hafnia", "design": {"dopant": "Sc", "codopant": "Nb", "share": 75}, "added_cations_1e14_per_cm2": {"Nb": 5.44, "Sc": 1.81}, "method": "Learned potentials made this structure. NEP89 quenched the two films, and PET-MAD relaxed them, and then, with every mass set to 25 u, melted the middle of the stack at 5000 K, held it at 3200 K for 4.5 ps, cooled it to 1400 K in 9 ps and then to 100 K, and relaxed it. r²SCAN at 500 eV (PAW, Γ point, dipole correction) then relaxed it for up to 12 steps, towards 0.12 eV/Å. Atoms tagged 0 stayed where the potentials put them, and those tagged 2 moved as one body. The undoped stacks' and crystalline oxides' values were calculated beforehand in the DFT code, with the same PAW files. A threshold shift is the vacuum step of a blank, which is the same stack with a layer of HfO₂, less this stack's.", "check_against_measurements": "This method missed its check: for six elements, differences between mean shifts were 0.32 V off, where 0.25 was allowed and predicting no change gives 0.44. That supports a large change's direction, and not its size. The other quantities are unchecked. No measured shift was compared for Nb. Measured with Sc alone, in other stacks: −0.05 V for a whole film of its oxide, with fixed charge taken out (Adachi et al., ECS Transactions 11(4), 157, 2007).", "limits": "There is no silicon channel, gate metal or fixed charge, and the layer was put at the interface by hand. The potentials have no explicit long-range electrostatics. PET-MAD's energies favour large dipoles more than r²SCAN's do, so it probably exaggerates differences between layers. The slab's free faces can set its gap. The melt's height is fixed by an assumed volume for each oxide, which the added thickness mostly repeats.", "note": "This is one small glass. Its step scatters from glass to glass by 0.6 to 1.2 V, depending on the layer, so only the mean of many is a prediction. A state's shares are as the DFT code divides it among the atoms, and another division would give other shares.", "zero_of_the_shifts": "The blank only adds HfO₂ to HfO₂, which should shift nothing, yet its vacuum step lies 0.26 ± 0.05 V from that of the stack with no layer, for an unknown cause. So the zero of these shifts is unsure by about that much, and those from the blank were mostly more negative than the measured ones. This layer's mean shift is negative from the blank and positive from the stack with no layer, so the calculation doesn't show which way it moves a threshold.", "threshold_shift_of_all_cells_V": {"mean": -0.205, "standard_error": 0.066, "cells": 126, "mean_from_the_stack_with_no_layer": 0.056}, "r2SCAN": {"vacuum_step_hafnia_less_silica_eV": -0.562, "slab_gap_eV": 2.597, "highest_filled_state_shares": {"O": 0.94, "Si": 0.0, "Hf": 0.06, "Nb": 0.0, "Sc": 0.0}, "lowest_empty_state_shares": {"O": 0.37, "Si": 0.0, "Hf": 0.04, "Nb": 0.57, "Sc": 0.02}, "threshold_shift_V": -0.529, "largest_force_left_eV_per_angstrom": 0.311, "dopants": {"Nb": {"effective_coordination_number": 4.71, "oxygen_bond_angstrom": 1.925, "share_of_its_oxygens_on_Si": 0.19, "share_of_its_oxygens_on_Hf": 0.63}, "Sc": {"effective_coordination_number": 4.99, "oxygen_bond_angstrom": 2.108, "share_of_its_oxygens_on_Si": 0.27, "share_of_its_oxygens_on_Hf": 0.73}}, "Si_O_Si_bridges": 44, "oxygens_on_one_Si": 8, "O_O_bonds": 0}, "structure_from_the_learned_potentials": {"cell_angstrom": [10.5, 10.5, 30.0], "elements": "O O O Si O O Si Si O O O O O O Si O O Si Si O O O Si O O Si Si Si Si O O O Si Si O O O O O O O O O Si O Si O O O O O O Si Si Si O Si O Si O Si O O Si O Si Si O O O O O O O Hf Hf O O O Hf O O O Hf O Hf Hf O O O O Hf O Hf O O Hf O Hf O Hf O O Hf O Hf O O O O O O Hf O O O O Hf Hf Hf O O O O O Hf O Hf O O O Hf Hf Hf O O Hf O Hf O O O O O Nb Nb O O Nb Sc O O O O Nb O O Nb O O O O O O O O O Sc O Nb", "tags": "01010100010011000111100111110000001010000111001100110011100000001111001121211112211112222111111121111222212212222111221122211112121121122122112111111111111111111111111111", "positions_angstrom": [[1.491, 1.993, 9.032], [2.3, 4.377, 10.431], [9.067, 2.102, 5.527], [4.295, 8.907, 12.108], [9.126, 8.83, 7.684], [1.364, 6.559, 11.747], [10.117, 4.784, 8.408], [3.852, 3.66, 6.696], [1.049, 8.034, 7.751], [5.771, 8.644, 9.332], [8.272, 7.332, 5.684], [5.706, 0.946, 8.254], [7.284, 2.067, 10.076], [0.22, 10.187, 9.139], [5.2, 6.271, 7.31], [8.322, 10.027, 5.489], [3.523, 3.583, 8.256], [0.603, 0.984, 9.988], [1.836, 4.996, 11.853], [0.415, 4.103, 12.211], [7.693, 7.532, 10.888], [2.605, 4.09, 5.783], [10.39, 8.672, 8.687], [1.614, 0.508, 11.168], [9.373, 6.233, 12.116], [8.343, 2.101, 11.321], [6.807, 8.813, 10.527], [9.571, 4.697, 11.502], [1.323, 4.971, 6.158], [8.034, 4.657, 5.88], [4.728, 7.453, 6.304], [4.507, 6.543, 8.758], [7.152, 0.854, 9.005], [3.943, 8.838, 6.6], [3.664, 8.104, 10.814], [4.949, 4.838, 6.606], [10.025, 4.848, 9.98], [9.481, 3.463, 7.704], [6.614, 1.457, 5.808], [8.233, 0.871, 7.786], [0.058, 4.29, 5.418], [7.575, 10.13, 10.028], [2.529, 4.58, 13.221], [4.286, 8.029, 9.323], [1.112, 4.947, 7.786], [1.286, 8.006, 6.138], [9.806, 1.716, 10.652], [3.584, 2.158, 10.567], [4.82, 10.1, 6.173], [6.773, 6.34, 7.571], [8.338, 3.732, 11.682], [10.275, 7.779, 10.033], [9.26, 3.594, 6.087], [5.319, 1.043, 6.663], [2.702, 3.046, 9.528], [6.645, 6.122, 16.367], [3.014, 1.15, 11.711], [9.29, 6.03, 7.769], [9.034, 8.709, 6.06], [0.013, 8.662, 5.41], [8.076, 6.075, 6.687], [2.578, 8.879, 5.75], [1.52, 6.485, 5.661], [8.101, 0.973, 6.163], [5.943, 8.809, 11.957], [0.13, 9.896, 13.69], [10.494, 7.442, 11.589], [10.381, 8.796, 12.467], [3.565, 8.89, 8.179], [4.25, 2.17, 6.267], [4.081, 10.478, 11.899], [8.02, 1.369, 12.709], [7.053, 5.361, 23.883], [9.265, 10.231, 18.739], [4.341, 5.598, 23.983], [10.295, 6.602, 17.273], [4.487, 4.287, 15.551], [2.168, 1.491, 17.973], [9.657, 3.25, 14.439], [4.458, 1.695, 24.023], [8.365, 0.246, 24.025], [5.358, 1.388, 18.303], [9.409, 9.819, 14.773], [1.773, 8.465, 19.505], [2.729, 1.862, 13.112], [7.123, 7.288, 23.197], [1.559, 3.554, 22.414], [5.42, 7.311, 24.416], [0.139, 3.478, 24.002], [5.718, 9.138, 18.174], [5.424, 6.894, 19.628], [1.338, 2.972, 13.899], [6.649, 4.097, 18.205], [0.619, 2.786, 17.353], [8.582, 1.193, 21.644], [0.158, 1.025, 13.523], [9.716, 9.068, 23.818], [3.07, 7.346, 20.86], [3.733, 5.627, 19.882], [9.2, 3.774, 17.101], [5.437, 3.095, 17.045], [8.182, 8.046, 24.59], [8.468, 6.171, 22.052], [9.332, 5.098, 23.577], [5.848, 1.945, 22.59], [7.06, 0.1, 18.789], [2.872, 2.104, 22.941], [5.052, 5.385, 22.168], [0.998, 10.222, 20.463], [2.487, 5.01, 23.42], [3.136, 10.487, 24.182], [8.64, 9.002, 22.108], [6.543, 3.866, 22.435], [6.152, 10.484, 20.549], [3.606, 9.675, 21.849], [7.518, 4.08, 20.827], [10.415, 6.758, 24.063], [4.331, 8.925, 23.652], [8.345, 3.816, 19.067], [4.887, 8.817, 20.288], [4.789, 3.645, 24.497], [5.649, 0.006, 24.143], [8.176, 3.285, 23.481], [0.569, 8.421, 17.872], [9.004, 6.038, 18.904], [9.922, 1.081, 20.133], [10.401, 2.805, 19.267], [9.543, 1.79, 23.36], [7.681, 8.439, 19.598], [0.364, 0.34, 23.97], [8.665, 8.064, 17.018], [2.784, 5.312, 16.769], [6.985, 0.105, 22.517], [9.026, 7.333, 20.53], [0.471, 7.418, 20.666], [3.034, 7.338, 23.878], [1.845, 0.208, 22.449], [7.37, 5.26, 13.957], [1.451, 6.816, 22.671], [5.956, 8.759, 22.25], [0.52, 1.833, 21.835], [0.216, 5.118, 22.075], [0.993, 8.784, 22.786], [3.97, 4.346, 18.098], [8.502, 4.372, 15.394], [9.342, 9.825, 16.85], [3.702, 8.41, 13.504], [1.802, 3.457, 15.743], [5.543, 5.709, 14.97], [6.751, 7.413, 18.112], [2.728, 6.646, 18.411], [7.724, 0.15, 16.664], [4.086, 6.796, 15.697], [7.025, 3.096, 15.653], [7.248, 6.93, 12.749], [10.233, 1.208, 16.447], [9.487, 5.955, 15.576], [2.764, 8.255, 15.199], [8.032, 1.836, 19.187], [1.432, 9.358, 14.447], [4.171, 1.601, 16.147], [2.579, 4.329, 20.806], [5.426, 6.504, 13.2], [1.571, 6.903, 15.855], [0.962, 4.916, 17.597], [3.399, 9.646, 19.168], [7.74, 8.066, 13.898], [8.775, 1.332, 14.55], [3.285, 9.47, 16.445], [3.704, 0.553, 17.559]]}, "structure_after_r2SCAN": {"cell_angstrom": [10.5, 10.5, 30.0], "elements": "O O O Si O O Si Si O O O O O O Si O O Si Si O O O Si O O Si Si Si Si O O O Si Si O O O O O O O O O Si O Si O O O O O O Si Si Si O Si O Si O Si O O Si O Si Si O O O O O O O Hf Hf O O O Hf O O O Hf O Hf Hf O O O O Hf O Hf O O Hf O Hf O Hf O O Hf O Hf O O O O O O Hf O O O O Hf Hf Hf O O O O O Hf O Hf O O O Hf Hf Hf O O Hf O Hf O O O O O Nb Nb O O Nb Sc O O O O Nb O O Nb O O O O O O O O O Sc O Nb", "tags": "01010100010011000111100111110000001010000111001100110011100000001111001121211112211112222111111121111222212212222111221122211112121121122122112111111111111111111111111111", "positions_angstrom": [[1.491, 1.993, 9.032], [2.405, 4.288, 10.482], [9.067, 2.102, 5.527], [4.453, 8.884, 12.066], [9.126, 8.83, 7.684], [1.488, 6.489, 11.711], [10.117, 4.784, 8.408], [3.852, 3.66, 6.696], [1.049, 8.034, 7.751], [5.832, 8.605, 9.277], [8.272, 7.332, 5.684], [5.706, 0.946, 8.254], [7.327, 2.054, 10.076], [0.213, 10.187, 9.111], [5.2, 6.271, 7.31], [8.322, 10.027, 5.489], [3.523, 3.583, 8.256], [0.651, 0.948, 9.98], [1.945, 4.93, 11.893], [0.516, 4.03, 12.194], [7.812, 7.48, 10.777], [2.605, 4.09, 5.783], [10.39, 8.672, 8.687], [1.72, 0.414, 11.081], [9.51, 6.17, 12.077], [8.401, 2.034, 11.313], [6.902, 8.757, 10.456], [9.668, 4.609, 11.505], [1.323, 4.971, 6.158], [8.034, 4.657, 5.88], [4.728, 7.453, 6.304], [4.507, 6.543, 8.758], [7.152, 0.854, 9.005], [3.943, 8.838, 6.6], [3.744, 8.107, 10.804], [4.949, 4.838, 6.606], [10.078, 4.792, 9.977], [9.481, 3.463, 7.704], [6.614, 1.457, 5.808], [8.233, 0.871, 7.786], [0.058, 4.29, 5.418], [7.621, 10.107, 9.973], [2.59, 4.541, 13.285], [4.328, 8.038, 9.307], [1.112, 4.947, 7.786], [1.286, 8.006, 6.138], [9.875, 1.676, 10.668], [3.685, 2.045, 10.432], [4.82, 10.1, 6.173], [6.773, 6.34, 7.571], [8.429, 3.658, 11.698], [10.365, 7.758, 10.024], [9.26, 3.594, 6.087], [5.319, 1.043, 6.663], [2.742, 2.994, 9.52], [6.63, 6.239, 16.165], [3.12, 1.074, 11.606], [9.29, 6.03, 7.769], [9.034, 8.709, 6.06], [0.013, 8.662, 5.41], [8.076, 6.075, 6.687], [2.578, 8.879, 5.75], [1.52, 6.485, 5.661], [8.101, 0.973, 6.163], [6.08, 8.78, 11.888], [0.312, 9.789, 13.706], [10.634, 7.383, 11.562], [10.527, 8.707, 12.472], [3.565, 8.89, 8.179], [4.25, 2.17, 6.267], [4.215, 10.449, 11.866], [8.078, 1.204, 12.632], [7.543, 5.188, 23.671], [9.437, 9.896, 18.839], [4.831, 5.425, 23.771], [10.764, 6.466, 17.222], [4.875, 4.032, 15.22], [2.915, 1.36, 17.923], [9.771, 3.04, 14.368], [4.947, 1.522, 23.81], [8.855, 0.074, 23.813], [5.818, 1.479, 18.227], [9.644, 9.684, 14.831], [2.2, 8.335, 19.306], [2.822, 1.857, 12.954], [7.612, 7.116, 22.985], [2.048, 3.381, 22.202], [5.909, 7.138, 24.204], [0.628, 3.305, 23.79], [6.108, 9.28, 17.893], [5.487, 6.824, 19.124], [1.378, 2.8, 13.836], [7.433, 3.994, 17.444], [1.248, 2.528, 17.416], [9.052, 1.037, 21.449], [0.322, 0.901, 13.518], [10.205, 8.896, 23.606], [3.235, 7.042, 20.69], [3.927, 5.503, 19.524], [9.77, 3.171, 16.913], [5.797, 2.924, 16.758], [8.671, 7.874, 24.378], [8.958, 5.998, 21.84], [9.821, 4.925, 23.365], [6.338, 1.772, 22.378], [7.468, 0.25, 18.554], [3.361, 1.932, 22.729], [5.541, 5.212, 21.956], [1.486, 10.106, 20.227], [2.976, 4.838, 23.208], [3.625, 10.314, 23.97], [9.13, 8.829, 21.896], [7.033, 3.694, 22.223], [6.676, 10.361, 20.349], [4.093, 9.427, 21.624], [7.798, 3.93, 20.467], [10.904, 6.585, 23.851], [4.82, 8.752, 23.44], [8.896, 3.748, 18.85], [5.488, 8.68, 20.092], [5.278, 3.472, 24.285], [6.139, -0.167, 23.931], [8.666, 3.112, 23.269], [0.953, 8.462, 17.612], [9.559, 5.76, 18.812], [10.371, 0.904, 19.957], [10.904, 2.722, 19.241], [10.032, 1.617, 23.147], [7.638, 7.944, 19.609], [0.853, 0.168, 23.758], [9.039, 7.859, 17.082], [3.026, 5.058, 16.378], [7.475, -0.068, 22.305], [9.333, 7.21, 20.322], [0.746, 7.414, 20.309], [3.524, 7.166, 23.666], [2.334, 0.036, 22.237], [7.608, 5.174, 13.964], [1.94, 6.643, 22.459], [6.445, 8.586, 22.037], [0.996, 1.646, 21.641], [0.709, 4.956, 21.853], [1.482, 8.612, 22.574], [4.337, 4.257, 17.725], [8.716, 4.045, 15.585], [9.864, 9.63, 16.894], [3.931, 8.339, 13.463], [2.139, 3.17, 15.608], [5.777, 5.577, 14.71], [6.996, 7.441, 17.764], [2.799, 6.509, 18.135], [8.242, 0.161, 16.608], [4.167, 6.536, 15.361], [7.333, 2.577, 15.326], [7.463, 6.819, 12.646], [10.982, 0.714, 16.878], [9.661, 5.633, 15.779], [2.962, 8.108, 15.112], [8.593, 1.782, 19.033], [1.658, 9.272, 14.406], [4.824, 1.248, 15.968], [3.024, 4.072, 20.53], [5.635, 6.347, 12.941], [1.724, 6.702, 15.665], [1.317, 4.655, 17.414], [3.894, 9.445, 19.028], [7.85, 7.992, 13.8], [8.672, 1.165, 14.518], [3.662, 9.239, 16.343], [4.338, 0.283, 17.463]]}, "run_times": ["melt and quench of 2 cells with the learned potential PET-MAD, 64 runs (170 atoms): 2,147 to 6,907 s each on 4 vCPUs (AMD EPYC, Intel Xeon).", "r²SCAN relaxation, 126 runs (170 atoms): 148 to 974 s each on 16 vCPUs (AMD EPYC, Intel Xeon).", "HSE06 single point, 4 runs (170 atoms): 543 to 800 s each on 16 vCPUs (AMD EPYC, Intel Xeon)."]}